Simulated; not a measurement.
{"material": "amorphous Ta₀.₉La₀.₁O₂.₄ on GaSb", "family": "amorphous insulators on silicon, germanium and other cubic channels", "design": {"channel": "GaSb", "host": "Ta", "guest": "La", "share": 0.1, "nitrogen": 0}, "what": "one cell of amorphous Ta₀.₉La₀.₁O₂.₄", "formula": "La3Ta27O72", "method": "Quenched from the melt with the learned potential PET-MAD, which also gave the vibrations, and relaxed with its cell in r²SCAN (our DFT code). The gap with vibrations is from one snapshot, so its difference from the gap at rest is noisy. A gap is at Γ. It passes over one filled level for every 20 anions, and up to as many empty ones that are spread over fewer than ten atoms. The optical permittivity is from r²SCAN in VASP.", "check_against_measurements": {"summary": "This method failed its check, against internal photoemission from one group on 12 channels and photoemission from seven groups on silicon. Between channels, a change in the insulator's conduction edge over the channel's valence edge was 0.68 eV off (root mean square), where 0.5 was allowed and predicting no change gives 0.70. A change of insulator was 0.69 eV off for electrons, against 0.64, and 0.87 for holes, against 0.92. Without silica, both were about twice as far off as predicting no change. Against internal photoemission, the conduction edges of insulators other than silica lay 0.5 eV too low on silicon, on average, and 0.5 eV too high on germanium. Barriers for holes were 0.7 eV too high on average, and Al₂O₃'s and HfO₂'s on silicon 0.9 to 2.3 eV too high. Nine of the alloy channels weren't compared, SiGe among them. The channel's gap, which the barrier for electrons subtracts, is unchecked, as are the density, the permittivity and the bonds.", "properties": {}}, "caveats": ["By our own rule, a cell is partly crystallised if its cations' strongest Bragg peak is over half a perfect crystal's. Glassy ones have 0.15 to 0.4 of it, and some lie between.", "The hybrid's gaps of these glasses can miss those of real films by about 2 eV either way. Silica's is 9.9 eV against a measured 8.9 (Afanas'ev and Stesmans, 2000)."], "quench_ps": 14.1, "partly_crystallised": false, "density_g_cm3": 7.146, "optical_permittivity_zz": 4.0, "gap_ev": {"r2scan": 4.098, "hse06": 5.171, "dielectric_dependent_pbe0": 5.939, "dielectric_dependent_pbe0_with_vibrations": 5.612}, "cations": {"La": {"anions_around": 7.0, "median_bond_angstrom": 2.527}, "Ta": {"anions_around": 5.556, "median_bond_angstrom": 1.957}}, "largest_force_left_ev_angstrom": 0.034, "structure_from_learned_potential": {"lattice_angstrom": [[11.449, 0.0, 0.0], [0.0, 11.449, 0.0], [0.0, 0.0, 11.449]], "sites_fractional": [["O", 0.2919, 0.0377, 0.8275], ["Ta", 0.4232, 0.9297, 0.1797], ["Ta", 0.99, 0.0984, 0.8062], ["O", 0.2647, 0.4378, 0.3388], ["Ta", 0.2653, 0.0842, 0.6571], ["O", 0.8867, 0.812, 0.9852], ["O", 0.692, 0.6871, 0.3487], ["Ta", 0.81, 0.9085, 0.5968], ["O", 0.5517, 0.3524, 0.7798], ["O", 0.0539, 0.8105, 0.3393], ["Ta", 0.5163, 0.1563, 0.2993], ["O", 0.3545, 0.3432, 0.9244], ["O", 0.254, 0.9117, 0.1668], ["O", 0.9131, 0.212, 0.897], ["O", 0.8905, 0.6406, 0.815], ["Ta", 0.5548, 0.7855, 0.9338], ["O", 0.2525, 0.178, 0.5183], ["O", 0.554, 0.618, 0.5558], ["Ta", 0.5849, 0.6903, 0.2296], ["O", 0.6272, 0.3995, 0.5243], ["O", 0.7904, 0.4212, 0.897], ["Ta", 0.6445, 0.406, 0.1485], ["O", 0.5054, 0.5701, 0.3323], ["O", 0.444, 0.6429, 0.1257], ["O", 0.1086, 0.1555, 0.7133], ["O", 0.4241, 0.268, 0.3739], ["O", 0.4284, 0.058, 0.6204], ["O", 0.3853, 0.3902, 0.5871], ["O", 0.4988, 0.1334, 0.9338], ["O", 0.1201, 0.0354, 0.36], ["Ta", 0.8461, 0.6429, 0.6553], ["O", 0.6938, 0.8969, 0.4841], ["Ta", 0.6362, 0.4772, 0.8472], ["O", 0.6436, 0.2463, 0.2439], ["O", 0.2717, 0.6711, 0.2831], ["O", 0.7305, 0.5063, 0.7079], ["O", 0.4843, 0.8248, 0.2839], ["Ta", 0.5536, 0.9691, 0.5582], ["O", 0.8012, 0.5617, 0.5131], ["Ta", 0.9888, 0.6869, 0.9399], ["O", 0.1859, 0.2429, 0.2507], ["O", 0.7214, 0.4371, 0.316], ["O", 0.6031, 0.3932, 0.992], ["O", 0.8074, 0.3438, 0.1255], ["O", 0.9294, 0.3807, 0.6377], ["Ta", 0.8322, 0.2922, 0.2984], ["Ta", 0.1907, 0.0792, 0.2124], ["O", 0.0972, 0.7422, 0.0763], ["O", 0.034, 0.4028, 0.8356], ["Ta", 0.9346, 0.3791, 0.9616], ["Ta", 0.3793, 0.3958, 0.7637], ["O", 0.8787, 0.0114, 0.7214], ["Ta", 0.9632, 0.9906, 0.3151], ["O", 0.8516, 0.9, 0.2176], ["O", 0.2008, 0.9393, 0.6244], ["Ta", 0.3485, 0.1753, 0.9173], ["O", 0.5694, 0.074, 0.424], ["O", 0.9686, 0.5407, 0.0121], ["Ta", 0.2963, 0.3299, 0.4693], ["O", 0.5431, 0.0432, 0.1685], ["O", 0.7382, 0.7641, 0.6719], ["O", 0.9314, 0.786, 0.5963], ["O", 0.028, 0.5962, 0.6313], ["O", 0.3612, 0.0643, 0.2767], ["Ta", 0.3681, 0.5259, 0.2151], ["Ta", 0.1224, 0.7045, 0.2345], ["O", 0.1129, 0.7334, 0.8492], ["O", 0.0479, 0.0256, 0.1567], ["La", 0.6828, 0.1188, 0.8554], ["O", 0.91, 0.9723, 0.4727], ["Ta", 0.6479, 0.5393, 0.4396], ["Ta", 0.4447, 0.6845, 0.657], ["O", 0.8801, 0.1315, 0.288], ["La", 0.1311, 0.7739, 0.5464], ["Ta", 0.7801, 0.9004, 0.0707], ["Ta", 0.1201, 0.3948, 0.2157], ["O", 0.4659, 0.5501, 0.7687], ["O", 0.2969, 0.6674, 0.606], ["O", 0.6395, 0.8041, 0.1055], ["O", 0.332, 0.2302, 0.746], ["Ta", 0.0791, 0.4472, 0.6744], ["O", 0.9785, 0.3577, 0.308], ["O", 0.4556, 0.7817, 0.8032], ["Ta", 0.7695, 0.3516, 0.6034], ["O", 0.7408, 0.2302, 0.6974], ["O", 0.6225, 0.6367, 0.9111], ["O", 0.2319, 0.4684, 0.7481], ["O", 0.6651, 0.8951, 0.904], ["La", 0.2177, 0.8843, 0.9496], ["O", 0.2378, 0.4812, 0.1237], ["O", 0.6635, 0.5688, 0.1421], ["O", 0.4711, 0.8314, 0.5721], ["O", 0.781, 0.0503, 0.0256], ["O", 0.4293, 0.8694, 0.0211], ["O", 0.15, 0.3867, 0.5403], ["O", 0.8072, 0.2736, 0.4608], ["O", 0.0491, 0.335, 0.0825], ["O", 0.0597, 0.5585, 0.2569], ["O", 0.662, 0.9932, 0.6776], ["O", 0.0571, 0.9944, 0.9023], ["O", 0.267, 0.1175, 0.0512], ["O", 0.4752, 0.4028, 0.183]]}, "structure_after_r2scan": {"lattice_angstrom": [[11.399, 0.019, 0.13], [0.019, 11.388, -0.05], [0.13, -0.05, 11.555]], "sites_fractional": [["O", 0.2859, 0.036, 0.825], ["Ta", 0.4285, 0.9233, 0.1798], ["Ta", 0.9841, 0.1023, 0.8027], ["O", 0.2661, 0.4377, 0.3429], ["Ta", 0.2626, 0.084, 0.6563], ["O", 0.882, 0.8162, 0.9881], ["O", 0.6984, 0.6837, 0.3443], ["Ta", 0.8091, 0.9057, 0.5962], ["O", 0.5523, 0.3499, 0.782], ["O", 0.0489, 0.8117, 0.3365], ["Ta", 0.521, 0.1532, 0.2976], ["O", 0.3496, 0.3425, 0.9234], ["O", 0.2572, 0.9075, 0.1762], ["O", 0.9061, 0.2158, 0.8957], ["O", 0.8911, 0.6431, 0.815], ["Ta", 0.5523, 0.7856, 0.9336], ["O", 0.2535, 0.1769, 0.5183], ["O", 0.5573, 0.6191, 0.5563], ["Ta", 0.588, 0.6889, 0.2305], ["O", 0.6291, 0.4003, 0.5241], ["O", 0.7921, 0.4282, 0.8973], ["Ta", 0.6474, 0.4039, 0.1464], ["O", 0.5076, 0.5716, 0.3365], ["O", 0.4463, 0.6429, 0.1326], ["O", 0.107, 0.1601, 0.7133], ["O", 0.4279, 0.2657, 0.374], ["O", 0.4263, 0.0574, 0.6193], ["O", 0.3868, 0.3877, 0.5883], ["O", 0.4927, 0.1296, 0.9323], ["O", 0.1154, 0.0402, 0.3598], ["Ta", 0.8511, 0.6402, 0.6562], ["O", 0.6928, 0.8889, 0.4862], ["Ta", 0.6363, 0.4761, 0.8488], ["O", 0.65, 0.243, 0.2404], ["O", 0.2686, 0.672, 0.2882], ["O", 0.729, 0.5074, 0.709], ["O", 0.4856, 0.8234, 0.2891], ["Ta", 0.5533, 0.9678, 0.5562], ["O", 0.8034, 0.56, 0.5136], ["Ta", 0.9852, 0.6911, 0.9407], ["O", 0.1895, 0.2431, 0.245], ["O", 0.721, 0.4355, 0.3137], ["O", 0.606, 0.387, 0.9927], ["O", 0.8146, 0.3455, 0.1217], ["O", 0.928, 0.3904, 0.6405], ["Ta", 0.8334, 0.2922, 0.2974], ["Ta", 0.1923, 0.0758, 0.2163], ["O", 0.0936, 0.7425, 0.0773], ["O", 0.0356, 0.3996, 0.8375], ["Ta", 0.9323, 0.3808, 0.9652], ["Ta", 0.3791, 0.3947, 0.7649], ["O", 0.8764, 0.01, 0.7193], ["Ta", 0.9597, 0.9869, 0.3126], ["O", 0.844, 0.9046, 0.215], ["O", 0.1972, 0.9405, 0.6182], ["Ta", 0.3426, 0.1729, 0.9155], ["O", 0.5714, 0.071, 0.4211], ["O", 0.9668, 0.5434, 0.0111], ["Ta", 0.2987, 0.3291, 0.4714], ["O", 0.5514, 0.0356, 0.169], ["O", 0.7412, 0.7622, 0.6745], ["O", 0.9323, 0.7833, 0.5894], ["O", 0.033, 0.5984, 0.6347], ["O", 0.366, 0.0653, 0.2698], ["Ta", 0.3696, 0.5261, 0.2229], ["Ta", 0.1215, 0.7051, 0.2326], ["O", 0.1109, 0.7423, 0.8535], ["O", 0.0535, 0.0151, 0.1563], ["La", 0.6787, 0.1213, 0.8524], ["O", 0.9045, 0.9719, 0.4686], ["Ta", 0.6519, 0.5409, 0.4391], ["Ta", 0.4451, 0.6838, 0.6585], ["O", 0.8812, 0.131, 0.2853], ["La", 0.1354, 0.771, 0.5415], ["Ta", 0.7721, 0.9077, 0.0704], ["Ta", 0.1223, 0.3941, 0.2121], ["O", 0.4664, 0.5486, 0.7685], ["O", 0.2976, 0.6656, 0.6091], ["O", 0.6336, 0.8051, 0.1057], ["O", 0.3316, 0.2291, 0.7463], ["Ta", 0.0811, 0.4476, 0.6797], ["O", 0.9801, 0.3575, 0.3043], ["O", 0.4609, 0.7818, 0.8014], ["Ta", 0.7704, 0.3546, 0.602], ["O", 0.7448, 0.2314, 0.6946], ["O", 0.6182, 0.6338, 0.9152], ["O", 0.2336, 0.4722, 0.7498], ["O", 0.6634, 0.8966, 0.9061], ["La", 0.2069, 0.894, 0.9608], ["O", 0.2449, 0.4831, 0.127], ["O", 0.6671, 0.5669, 0.1396], ["O", 0.4696, 0.8305, 0.5738], ["O", 0.7754, 0.0569, 0.0223], ["O", 0.4247, 0.867, 0.0202], ["O", 0.1519, 0.3857, 0.5455], ["O", 0.8139, 0.2776, 0.459], ["O", 0.0543, 0.3382, 0.0793], ["O", 0.0583, 0.5588, 0.2528], ["O", 0.6594, 0.9945, 0.6745], ["O", 0.0488, 0.002, 0.9005], ["O", 0.2615, 0.1105, 0.0485], ["O", 0.4788, 0.4026, 0.1866]]}, "run_times": ["r²SCAN and HSE06 on the channel's crystal in our DFT code (8 atoms): 64 s on 16 vCPUs (AMD EPYC).", "melt, quench and vibrations of the glass with PET-MAD, 6 runs (102 atoms): 1,970 to 2,643 s each on 4 vCPUs (AMD EPYC).", "r²SCAN relaxation of the glass in our DFT code, 6 runs (102 atoms): 142 to 890 s each on 16 vCPUs (AMD EPYC, Intel Xeon).", "levels of the glass in our DFT code, once with HSE06 and twice with dielectric-dependent PBE0, 6 runs (102 atoms): 246 to 553 s each on 16 vCPUs (AMD EPYC).", "melt and quench of the insulator on the channel with PET-MAD, 10 runs (243 atoms): 782 to 2,846 s each on 16 vCPUs (AMD EPYC, Intel Xeon).", "r²SCAN relaxation of the stack in our DFT code, 10 runs (243 atoms): 350 to 1,229 s each on 16 vCPUs (AMD EPYC, Intel Xeon)."]}